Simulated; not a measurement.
{"formula": "C14H16ClNO2", "space_group": "P2_1", "property": "electric field gradients and quadrupole couplings", "method": {"name": "r²SCAN+rVV10", "program": "dft", "known_error": "In our tests on 74 crystals, 83 quadrupole couplings of various elements lay typically 10% from the measured ones, and within 25% four times in five, though small ones can be far off."}, "notes": ["The gradients are for atoms at rest. Vzz is the tensor's principal value of largest size. A coupling is the size of eQVzz/h, for the isotope's tabulated quadrupole moment Q (Stone, IAEA, INDC(NDS)-0833, 2021). A site's number counts its element's sites in the structure's order.", "Our tests had no ²H, and no ¹⁴N in a molecule. Where water or a CH₃, NH₃ or NH₄ group turns, a measured coupling is an average, and can be far smaller.", "The remaining notes are on the crystal's structure and ground state.", "In a crystal of molecules, the gap in r²SCAN+rVV10 was typically 35 to 45% narrower than by G₀W₀ in our tests."], "caution": "Some of these results are doubtful; see the notes after them.", "values": {"sites": {"C1": {"Vzz_1e21_V_per_m2": 2.63, "asymmetry": 0.25}, "C2": {"Vzz_1e21_V_per_m2": -3.56, "asymmetry": 0.64}, "C3": {"Vzz_1e21_V_per_m2": 2.89, "asymmetry": 0.0}, "C4": {"Vzz_1e21_V_per_m2": 2.7, "asymmetry": 0.22}, "C5": {"Vzz_1e21_V_per_m2": 1.02, "asymmetry": 0.85}, "C6": {"Vzz_1e21_V_per_m2": 2.41, "asymmetry": 0.5}, "C7": {"Vzz_1e21_V_per_m2": 3.16, "asymmetry": 0.1}, "C8": {"Vzz_1e21_V_per_m2": -2.98, "asymmetry": 0.98}, "C9": {"Vzz_1e21_V_per_m2": 0.87, "asymmetry": 0.16}, "C10": {"Vzz_1e21_V_per_m2": 0.44, "asymmetry": 0.88}, "C11": {"Vzz_1e21_V_per_m2": -0.51, "asymmetry": 0.46}, "C12": {"Vzz_1e21_V_per_m2": 2.98, "asymmetry": 0.36}, "C13": {"Vzz_1e21_V_per_m2": 4.0, "asymmetry": 0.16}, "C14": {"Vzz_1e21_V_per_m2": 3.8, "asymmetry": 0.56}, "H1": {"Vzz_1e21_V_per_m2": 2.84, "asymmetry": 0.05, "isotope": "2H", "quadrupole_coupling_size_MHz": 0.197, "highest_NQR_line_MHz": 0.15}, "H2": {"Vzz_1e21_V_per_m2": 2.72, "asymmetry": 0.07, "isotope": "2H", "quadrupole_coupling_size_MHz": 0.188, "highest_NQR_line_MHz": 0.144}, "H3": {"Vzz_1e21_V_per_m2": 2.78, "asymmetry": 0.02, "isotope": "2H", "quadrupole_coupling_size_MHz": 0.192, "highest_NQR_line_MHz": 0.145}, "H4": {"Vzz_1e21_V_per_m2": 2.73, "asymmetry": 0.04, "isotope": "2H", "quadrupole_coupling_size_MHz": 0.189, "highest_NQR_line_MHz": 0.143}, "H5": {"Vzz_1e21_V_per_m2": 2.88, "asymmetry": 0.05, "isotope": "2H", "quadrupole_coupling_size_MHz": 0.199, "highest_NQR_line_MHz": 0.152}, "H6": {"Vzz_1e21_V_per_m2": 2.79, "asymmetry": 0.02, "isotope": "2H", "quadrupole_coupling_size_MHz": 0.193, "highest_NQR_line_MHz": 0.145}, "H7": {"Vzz_1e21_V_per_m2": 2.72, "asymmetry": 0.05, "isotope": "2H", "quadrupole_coupling_size_MHz": 0.188, "highest_NQR_line_MHz": 0.143}, "H8": {"Vzz_1e21_V_per_m2": 2.76, "asymmetry": 0.03, "isotope": "2H", "quadrupole_coupling_size_MHz": 0.19, "highest_NQR_line_MHz": 0.144}, "H9": {"Vzz_1e21_V_per_m2": 2.79, "asymmetry": 0.03, "isotope": "2H", "quadrupole_coupling_size_MHz": 0.193, "highest_NQR_line_MHz": 0.146}, "H10": {"Vzz_1e21_V_per_m2": 2.84, "asymmetry": 0.04, "isotope": "2H", "quadrupole_coupling_size_MHz": 0.196, "highest_NQR_line_MHz": 0.149}, "H11": {"Vzz_1e21_V_per_m2": 2.72, "asymmetry": 0.02, "isotope": "2H", "quadrupole_coupling_size_MHz": 0.188, "highest_NQR_line_MHz": 0.142}, "H12": {"Vzz_1e21_V_per_m2": 2.74, "asymmetry": 0.01, "isotope": "2H", "quadrupole_coupling_size_MHz": 0.19, "highest_NQR_line_MHz": 0.142}, "H13": {"Vzz_1e21_V_per_m2": 2.8, "asymmetry": 0.03, "isotope": "2H", "quadrupole_coupling_size_MHz": 0.193, "highest_NQR_line_MHz": 0.146}, "H14": {"Vzz_1e21_V_per_m2": 2.6, "asymmetry": 0.07, "isotope": "2H", "quadrupole_coupling_size_MHz": 0.18, "highest_NQR_line_MHz": 0.138}, "H15": {"Vzz_1e21_V_per_m2": 2.7, "asymmetry": 0.05, "isotope": "2H", "quadrupole_coupling_size_MHz": 0.186, "highest_NQR_line_MHz": 0.142}, "H16": {"Vzz_1e21_V_per_m2": 2.72, "asymmetry": 0.08, "isotope": "2H", "quadrupole_coupling_size_MHz": 0.188, "highest_NQR_line_MHz": 0.145}, "O1": {"Vzz_1e21_V_per_m2": -18.4, "asymmetry": 0.89, "isotope": "17O", "quadrupole_coupling_size_MHz": 11.4, "highest_NQR_line_MHz": 3.07}, "O2": {"Vzz_1e21_V_per_m2": -14.3, "asymmetry": 0.16, "isotope": "17O", "quadrupole_coupling_size_MHz": 8.85, "highest_NQR_line_MHz": 2.64}, "N": {"Vzz_1e21_V_per_m2": -8.19, "asymmetry": 0.05, "isotope": "14N", "quadrupole_coupling_size_MHz": 4.05, "highest_NQR_line_MHz": 3.08}, "Cl": {"Vzz_1e21_V_per_m2": 34.3, "asymmetry": 0.14, "Vzz_axis": "towards a neighbouring C", "isotope": "35Cl", "quadrupole_coupling_size_MHz": 67.8, "highest_NQR_line_MHz": 34.0}}}, "structure": {"cell": {"a": 7.467, "b": 9.186, "c": 9.059, "beta": 97.68}, "sites": [["C", "2a", 0.0125, 0, 0.1442], ["C", "2a", 0.0204, 0.5906, 0.7397], ["C", "2a", 0.0839, 0.3706, 0.8783], ["C", "2a", 0.1475, 0.5548, 0.6469], ["C", "2a", 0.1939, 0.0699, 0.7019], ["C", "2a", 0.2113, 0.3319, 0.786], ["C", "2a", 0.2419, 0.4249, 0.6706], ["C", "2a", 0.3012, 0.1837, 0.8012], ["C", "2a", 0.2989, 0.9049, 0.4992], ["C", "2a", 0.3357, 0.9649, 0.6568], ["C", "2a", 0.3637, 0.7127, 0.005], ["C", "2a", 0.3786, 0.7634, 0.1664], ["C", "2a", 0.4516, 0.2165, 0.0482], ["C", "2a", 0.4902, 0.5525, 0.3182], ["H", "2a", 0.06, 0.2991, 0.969], ["H", "2a", 0.1119, 0.0304, 0.0728], ["H", "2a", 0.0914, 0.0194, 0.7602], ["H", "2a", 0.1253, 0.1249, 0.6034], ["H", "2a", 0.1714, 0.6243, 0.5551], ["H", "2a", 0.1638, 0.8575, 0.4782], ["H", "2a", 0.2553, 0.7429, 0.215], ["H", "2a", 0.2692, 0.7821, 0.934], ["H", "2a", 0.3065, 0.9917, 0.4178], ["H", "2a", 0.3367, 0.396, 0.5948], ["H", "2a", 0.3109, 0.6016, -0.0034], ["H", "2a", 0.3551, 0.8739, 0.7354], ["H", "2a", 0.3974, 0.8212, 0.4814], ["H", "2a", 0.4034, 0.329, 0.0544], ["H", "2a", 0.4095, 0.8797, 0.1756], ["H", "2a", 0.4549, 0.1676, 0.1583], ["O", "2a", 0.3214, 0.133, 0.9519], ["O", "2a", 0.3431, 0.5158, 0.3505], ["N", "2a", 0.4763, 0.1818, 0.7482], ["Cl", "2a", 0.104, 0.2504, 0.2931]], "relaxed_in": "r²SCAN+rVV10", "starting_structure": "a measured one from the Crystallography Open Database"}, "ground_state": {"method": "r²SCAN+rVV10", "program": "dft", "energy_above_hull_meV_per_atom": 193, "magnetic_order": "none"}, "notes_on_the_results": {"notes": ["Among the atoms of Cl, Vzz lies along 2 different directions.", "By Löwdin's projections, Cl's p orbital along the axis of Vzz holds 1.27 electrons, and the two across it 1.93 each on average. These counts move charge from anions to cations, so they compare only between sites with like neighbours, and to about 0.03 electron. In our tests such counts followed large changes of a gradient, but not always those of about 10%.", "Where the asymmetry is near 1, Vzz's sign and axis say little.", "The remaining notes are on the crystal's structure and ground state.", "Its volume ends 7% smaller than in the measured structure from which it began. The calculation leaves out thermal and zero-point expansion."]}, "run_times": {"this_property": ["r²SCAN+rVV10 single point with electric field gradients (68 atoms, 60 k-points): 48 s on 16 vCPUs (Intel Xeon).", "r²SCAN+rVV10 single point (68 atoms, 60 k-points): 85 s on 16 vCPUs (Intel Xeon).", "Together these used 35 vCPU-minutes."]}}